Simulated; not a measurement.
{"formula": "Mg2SiO4", "space_group": "Pnma", "property": "vacancy", "of": {"defect": "O vacancy", "site": ["O", "4c", 0.4084, 0.25, 0.266], "charge": 0}, "method": {"name": "r²SCAN supercell, relaxed in a fixed cell", "program": "our DFT code", "known_error": "In 25 pure metals the vacancy's energy was 0.3 eV from the measured one on average and up to 1.1 eV off, and O's in twelve oxides 0.8 eV and up to 1.9; no alloy or metallic compound was checked, and of magnetic compounds only two oxides, whose O vacancies were 0.3 and 0.9 eV too high."}, "notes": ["It is in a supercell of 112 atoms that repeats every 11.2 Å.", "In the compound the chemical potential of O is at most its element's, and wherever it is lower, the vacancy costs less by as much.", "Only the neutral defect was calculated, though in a crystal with a gap a charged one may cost less.", "An element's sites are numbered in the order in which the structure lists them.", "The remaining notes are on the crystal's structure and ground state.", "The gap in r²SCAN is typically 20 to 30% too narrow, by our tests."], "caution": "The crystal's structure or ground state is in some doubt; see the notes after the results.", "values": {"formation_energy_with_its_atom_put_in_its_element_eV": 6.42, "the_same_with_no_atom_moved_eV": 6.71, "element_as": "O₂ molecules", "change_of_net_moment_muB": 0.0}, "structure": {"cell": {"a": 10.183, "b": 5.974, "c": 4.752}, "sites": [["Mg", "4a", 0, 0, 0], ["Mg", "4c", 0.2233, 0.25, 0.4911], ["Si", "4c", 0.4062, 0.25, 0.9259], ["O", "4c", 0.0535, 0.25, 0.722], ["O", "4c", 0.4084, 0.25, 0.266], ["O", "8d", 0.163, 0.5326, 0.2765]], "relaxed_in": "r²SCAN", "starting_structure": "a measured one from the Crystallography Open Database"}, "ground_state": {"method": "r²SCAN", "program": "our DFT code", "energy_above_hull_meV_per_atom": 0, "magnetic_order": "none"}, "notes_on_the_results": {"notes": ["Of the sites that DFT relaxed, the cheapest is O2.", "Relaxing moves the nearest atom, Si, by 0.15 Å inwards.", "The crystal's gap in r²SCAN is 5.66 eV, and the vacancy leaves 2.0 electrons in it, about 1.7 eV above the valence band.", "A learned potential (PET-OMat) gave DFT its first guesses, and found no other low minimum by pushing the atoms around this vacancy. Also relaxed: O3, 0.03 eV higher (its largest move is Si's 0.19 Å and its highest filled level lies about 2.2 eV above the valence band); O1, 0.16 eV higher (its largest move is Si's 0.17 Å and its highest filled level lies about 2.1 eV above the valence band).", "The remaining notes are on the crystal's structure and ground state.", "Only estimates put some other structures of this formula higher, so one may still be lower. They rest partly on a stored DFT result in ABINIT's r²SCAN, shifted by a fit to the scale of our DFT code's r²SCAN, and partly on structures that a learned potential relaxed, and DFT didn't."]}, "run_times": {"this_property": ["The learned potential PET-OMat, relaxations of a supercell with a vacancy (111 atoms, 3 defect positions): 92 s on 16 vCPUs (AMD EPYC).", "Our DFT code, r²SCAN relaxation in a fixed cell, 4 runs (4 k-points): from 61 s (111 atoms, 4 steps) to 3.7 min (111 atoms, 5 steps) on 16 vCPUs, summing to 8.9 min.", "Our DFT code, r²SCAN single point, 11 runs (111 atoms): from 15 s (4 k-points) to 2.9 min (4 k-points, spin-polarised) on 16 vCPUs (AMD EPYC), summing to 12 min.", "Our DFT code, r²SCAN single point, 2 runs (28 atoms): 7 s (16 k-points) and 14 s (64 k-points) on 4 vCPUs (Intel Xeon 6975P-C).", "Together these used 5.9 vCPU-hours.", "Its runs, timed or not, include those on the perfect crystal, but not any shared ones behind its element's energy."]}}